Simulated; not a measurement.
{"formula": "NbRu3", "space_group": "Pm-3m", "property": "surface energy and work function", "of": {"face": "(1 0 0)", "terminations": ["NbRu, with 2 Ru at 1.94 Å beneath it as cut", "2 Ru, with NbRu at 1.94 Å beneath it as cut"]}, "method": {"name": "r²SCAN on a slab", "program": "dft", "known_error": "In our r²SCAN tests, work functions were 0.2 eV too low on average and up to 0.7 (37 faces of 16 crystals), and five elements' mean surface energies within 21% of measurement; compounds' are untested."}, "notes": ["The surface stress is rough: in our test on one face of a metal, it went from 0.8 to 1.9 N/m with the mesh and the thickness.", "The cut breaks 26.7 Nb–Ru (2.74 Å) and 26.7 Ru–Ru (2.74 Å) bonds per nm², for the two new faces together.", "The slab's two sides differ, so its energy and stress are their means, and any pair of numbers is in the order of the terminations.", "The slab is bare and stoichiometric. A learned potential (PET-OMat) chose its cut and starting positions, from which r²SCAN relaxed it, with its middle held. A reconstruction may have been missed, and no other thickness was tried."], "structure": {"cell": {"a": 3.872}, "sites": [["Nb", "1a", 0, 0, 0], ["Ru", "3c", 0, 0.5, 0.5]], "relaxed_in": "r²SCAN", "starting_structure": "a calculated one from the Materials Project", "slab": {"atoms": 16, "thickness_A": 15.5, "surface_cell": {"a": 3.87, "b": 3.87, "gamma": 90.0}}}, "values": {"mean_surface_energy_J_per_m2": 2.98, "work_function_eV": [4.76, 4.54], "mean_tensile_surface_stress_averaged_over_directions_N_per_m": 3.4, "outer_atoms_move_out_from_slab_middle_A": [{"Nb": -0.16, "Ru": 0.0}, {"Ru": -0.08}]}, "ground_state": {"method": "r²SCAN", "program": "dft", "energy_above_hull_meV_per_atom": 25, "magnetic_order": "none"}, "run_times": {"this_property": ["The learned potential PET-OMat, screening and relaxations of candidate slabs, 3 runs (at most 112 atoms): from 22 s (1 face) to 81 s (8 faces) on 16 vCPUs, summing to 2.2 min.", "r²SCAN relaxation in a fixed cell, 4 runs (cell with vacuum): from 45 s (16 atoms, 100 k-points, 4 steps) to 4.8 min (48 atoms, 35 k-points, 4 steps) on 16 vCPUs (AMD EPYC), summing to 9.4 min.", "r²SCAN single point, 3 runs (cell with vacuum): from 21 s (28 atoms, 100 k-points) to 2.2 min (48 atoms, 70 k-points) on 16 vCPUs, summing to 3.5 min.", "r²SCAN single point, 5 runs: from 8 s (4 atoms, 3,332 k-points) to 2.0 min (8 atoms, 1,680 k-points) on 4 vCPUs, summing to 4.7 min.", "Together these used 4.3 vCPU-hours.", "These runs were for 4 cuts of its faces together."]}}